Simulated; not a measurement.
{"material": "amorphous Sn₅₂Zn₃₅W₁₃ oxide", "nominal_atomic_percent": {"O": 64.03, "Sn": 18.71, "W": 4.68, "Zn": 12.59}, "how_its_cells_were_made": "The learned potential PET-MAD-S 1.6 cooled 6 melts of about 102 atoms (starting temperature 3100 to 3700 K) at 69 to 81 K/ps, with its pressure corrected to DFT's, to 45% of their starting temperature, and then to 300 K in a few ps. VASP, in r²SCAN+rVV10 without spin, then relaxed each glass's atoms and volume at 0 K. Springs kept the hot anions from pairing. So fast a quench leaves more disorder than a real glass has, and the composition may really crystallise or unmix.", "cell": "Number 4 of 6. One cell's values scatter about the glass's.", "atoms_in_the_cell": {"O": 66, "Sn": 19, "W": 5, "Zn": 13}, "structure": {"method": "A learned potential's quench, last relaxed in r²SCAN+rVV10 by our DFT code.", "cubic_cell_side_angstrom": 10.966, "positions_angstrom": {"O": [[4.94, 0.34, 0.59], [7.69, 7.52, 1.71], [6.0, 4.27, 8.22], [6.96, 1.36, 9.42], [4.11, 5.22, 6.1], [1.4, 4.09, 5.44], [4.81, 6.82, 8.44], [2.23, 10.27, 7.02], [6.64, 10.96, 4.26], [9.4, 1.29, 2.72], [2.83, 9.5, 4.4], [10.54, 7.26, 2.42], [3.16, 2.87, 7.49], [9.75, 3.48, 4.23], [3.78, 3.75, 2.71], [3.12, 8.8, 9.46], [7.23, 6.29, 10.01], [9.31, 0.89, 5.4], [8.92, 5.97, 4.05], [10.49, 9.35, 6.68], [8.45, 9.4, 9.48], [10.21, 1.2, 10.72], [2.18, 7.56, 6.66], [10.61, 9.31, 0.26], [10.06, 4.36, 1.44], [1.85, 7.01, 1.03], [8.47, 8.45, 4.64], [0.65, 7.86, 9.15], [1.07, 1.5, 6.94], [1.59, 1.68, 3.84], [3.93, 0.45, 3.17], [7.74, 9.4, 6.94], [6.98, 2.91, 3.58], [2.01, 5.16, 8.24], [4.87, 8.54, 5.92], [4.16, 0.75, 5.88], [2.68, 9.48, 1.45], [6.69, 0.78, 6.97], [7.61, 10.73, 0.93], [0.91, 5.2, 3.09], [2.62, 2.11, 0.6], [7.53, 4.82, 1.84], [0.76, 0.47, 1.47], [7.61, 6.29, 6.49], [0.88, 2.7, 9.36], [4.78, 6.05, 1.37], [9.05, 0.72, 8.28], [3.99, 0.62, 8.69], [8.19, 2.57, 0.58], [5.98, 5.69, 4.07], [3.18, 6.82, 3.65], [0.38, 10.06, 4.14], [8.79, 4.12, 9.3], [5.08, 8.4, 0.33], [5.43, 2.96, 1.02], [1.73, 0.07, 9.86], [7.53, 3.28, 6.24], [1.51, 4.51, 0.46], [10.58, 4.8, 7.08], [5.25, 8.74, 3.03], [9.15, 9.46, 2.62], [10.79, 7.0, 5.73], [5.93, 9.89, 8.99], [10.14, 6.33, 0.02], [9.34, 6.96, 8.26], [4.16, 4.87, 10.06]], "Sn": [[4.83, 10.13, 4.49], [10.73, 5.11, 4.83], [7.4, 1.58, 5.18], [4.33, 10.08, 10.2], [5.28, 6.56, 10.39], [8.96, 7.88, 6.46], [6.6, 1.44, 0.39], [4.07, 4.9, 8.03], [9.79, 8.02, 9.97], [7.72, 5.38, 8.25], [8.72, 3.22, 2.44], [5.68, 4.47, 2.48], [1.15, 3.48, 7.41], [4.56, 6.76, 5.02], [1.99, 10.81, 2.99], [0.68, 6.56, 7.67], [3.67, 7.79, 2.0], [1.28, 9.04, 5.63], [9.68, 10.86, 1.24]], "W": [[8.91, 7.57, 2.98], [3.04, 0.93, 7.23], [1.14, 1.47, 10.7], [7.51, 10.54, 8.32], [0.53, 5.67, 1.32]], "Zn": [[7.41, 4.83, 5.09], [8.98, 2.24, 9.61], [4.1, 1.81, 1.94], [2.36, 3.48, 3.92], [6.55, 9.25, 1.64], [10.43, 0.33, 7.03], [8.52, 4.99, 0.14], [6.52, 2.51, 7.86], [3.75, 8.3, 7.67], [10.72, 1.75, 4.21], [1.57, 8.8, 10.8], [9.3, 10.28, 4.35], [3.38, 4.03, 0.6]]}}, "density": {"method": "The volume that VASP's r²SCAN+rVV10 gave after the learned potential's quench.", "known_error": "It was 4% from the measured density (root mean square) in 45 oxide glasses and dense films.", "g_per_cm3": 6.4}, "thermal_conductivity": {"method": "Calculated by the harmonic theory of Allen and Feldman, in r²SCAN+rVV10 without spin, by our plane-wave PAW DFT code. That relaxed the cell's atoms again at its volume, to 0.003 eV/Å, and found its force constants by perturbation theory, at 500 eV and Γ. They were interpolated to 4×4×4 wavevectors, with the long-ranged forces of the Born charges. A mode's diffusivity sums its couplings to the others by the heat flux, and we gave that sum's delta function a Gaussian's standard deviation of 0.98 meV, which is four spacings of the lower half of the modes. The modes have Bose–Einstein statistics, and the structure is frozen at every temperature. Anharmonicity, the long free paths of sound waves, any electrons' heat and a film's interfaces are left out.", "known_error": "It usually reads low, and it failed its check on films. For about 55 bulk oxide glasses at room temperature, it gave a median 0.8 of the measured value, and 0.65 to 1.1 for eight in ten. About a quarter of those were measured as diffusivities, which we multiplied by our own heat capacities. For 19 oxide and nitride films the median was 0.8 too, but that range was 0.5 to 1.6, and it predicted the changes between one laboratory's films no better than assuming none. In–Zn and In–Ga–Zn oxides read 0.45 to 0.75, and no oxide of Hf or Zr could be checked. Other temperatures are nearly unchecked, and the cold values can be much lower still, as Si₃N₄'s was at 100 K.", "at_300_k_w_per_m_k": 0.738, "along_x_y_and_z_at_300_k_w_per_m_k": [0.705, 0.781, 0.73], "by_temperature_w_per_m_k": {"100 K": 0.411, "150 K": 0.54, "200 K": 0.63, "250 K": 0.693, "300 K": 0.738, "400 K": 0.795, "500 K": 0.827, "600 K": 0.846}}, "dielectric_response": {"method": "Perturbation theory in r²SCAN+rVV10 by our DFT code, on a shifted 2×2×2 mesh, with the ions' part from the harmonic modes at Γ. One soft mode can dominate that part in a cell.", "known_error": "These weren't themselves checked against measurements. In 356 oxide cells both constants were a median 2% above those of a method in VASP, whose static constant erred by about 25% against measured oxides. That one was 1.6 to 1.8 times too high for five of nine films with much La or Zr, and only 0.4 to 0.6 of the four highest measured constants, those of Nb₂O₅, SrTa₂O₆, LaLuO₃ and a bismuth borate.", "electronic_dielectric_constant": 4.27, "static_dielectric_constant": 15.8, "mean_born_charges_e": {"O": -2.09, "Sn": 4.16, "W": 5.84, "Zn": 2.28}}, "run_times": ["r²SCAN+rVV10 relaxation, perturbation theory with a field and Allen–Feldman sums in our DFT code (103 atoms): 735 s on 16 vCPUs (AMD EPYC)."]}